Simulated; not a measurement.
{"formula": "C14H12CdN4OS2", "space_group": "C2/c", "property": "spin–orbit splittings at the band edges", "method": {"name": "r²SCAN with spin–orbit coupling", "program": "dft", "known_error": "In our tests on 11 semiconductors with no atom heavier than tellurium, r²SCAN's split-off energies were typically 5% under the measured ones (in Carrier and Wei, arXiv:cond-mat/0403409), while its gaps are usually too narrow, and its spin splittings have had only one test against measurement (Sakano et al., arXiv:1205.3005)."}, "notes": ["The bands, and so the gap, were made self-consistent with spin–orbit coupling, with no atom moved.", "The crystal has an inversion, which with time reversal keeps every level twofold, so no band's spins are split.", "The remaining notes are on the crystal's structure and ground state.", "The gap in r²SCAN+rVV10 is typically 20 to 30% too narrow, by our tests."], "caution": "The crystal's structure or ground state is in some doubt; see the notes after the results.", "values": {"r²SCAN_gap_without_the_coupling_eV": 3.31, "r²SCAN_gap_with_the_coupling_eV": 3.31, "valence_top_at": "Γ", "conduction_bottom_at": "Γ", "valence_spin_splitting_meV": 0, "valence_spin_splitting_coefficient_α_eV_Å": 0, "conduction_spin_splitting_meV": 0, "conduction_spin_splitting_coefficient_α_eV_Å": 0}, "structure": {"cell": {"a": 9.447, "b": 7.856, "c": 20.159, "beta": 92.8}, "sites": [["Cd", "4a", 0, 0, 0], ["C", "8f", 0.0629, 0.4491, 0.329], ["C", "8f", 0.1021, 0.3212, 0.2858], ["C", "8f", 0.1467, 0.386, 0.5391], ["C", "8f", 0.1527, 0.1314, 0.6829], ["C", "8f", 0.1665, 0.4633, 0.8663], ["C", "8f", 0.1906, 0, 0.1409], ["C", "8f", 0.2438, 0.2782, 0.2806], ["O", "4e", 0, 0.2276, 0.25], ["N", "8f", 0.0685, 0.2758, 0.5235], ["N", "8f", 0.0847, 0.094, 0.1047], ["H", "8f", 0.0059, 0.1023, 0.3704], ["H", "8f", 0.0482, 0.4798, 0.1665], ["H", "8f", 0.0415, 0.1614, 0.6878], ["H", "8f", 0.1177, 0.2146, 0.0943], ["H", "8f", 0.1357, 0.3664, 0.901], ["H", "8f", 0.2277, 0.3237, 0.7524], ["S", "8f", 0.2506, 0.4563, 0.0624]], "relaxed_in": "r²SCAN+rVV10", "starting_structure": "a measured one from the Crystallography Open Database"}, "ground_state": {"method": "r²SCAN+rVV10", "program": "dft", "energy_above_hull_meV_per_atom": 228, "magnetic_order": "none"}, "notes_on_the_results": {"notes": ["Without the coupling, neither edge is a threefold level that lies clear of the other bands, so no split-off energy is given.", "The remaining notes are on the crystal's structure and ground state.", "Its volume ends 5% smaller than in the measured structure from which it began."]}, "run_times": {"this_property": ["r²SCAN single point, 2 runs (68 atoms): 9 s (15 k-points) and 17 s (50 k-points) on 16 vCPUs (AMD EPYC).", "r²SCAN single point with band energies, 2 runs (68 atoms, 15 k-points): 10 s (bands at 5 k-points) and 21 s (bands at 41 k-points) on 16 vCPUs (AMD EPYC).", "r²SCAN+SOC single point with band energies (68 atoms, 15 k-points, with a search for the band edges over many further k-points): 33 s on 16 vCPUs (AMD EPYC).", "Together these used 24 vCPU-minutes."]}}